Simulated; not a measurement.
{"formula": "V2SnC", "space_group": "R-3m", "property": "relaxed structure and formation energy", "method": {"name": "r²SCAN", "program": "dft", "known_error": "On magnetic metals in our tests, it missed measured formation enthalpies by 0.08 eV per atom and volumes by 2% on average. Its competing phases and elements may have used any of our builds. Put on one zero, their energies agreed within 0.13 meV per atom in nine of ten, but about one magnetic run in fifty ended in another state."}, "notes": ["A learned potential took the relaxation's first steps, and DFT finished it. No distortion of lower symmetry was looked for, except any that an order of spins or orbitals brings, so the crystal may be unstable against one.", "The values with spin–orbit coupling rest on a further run, with no atom moved and the spins started along c. All the others leave it out.", "The hull is built from a list of measured and predicted phases of these elements, in the same method. Most of those were relaxed by a learned potential and then loosely by DFT, which in a few left the potential's cell as it was.", "In our tests the cohesive energies of 22 transition metals missed by 0.4 eV per atom on average, and a compound carries its elements' errors in proportion.", "The states at the Fermi level are averaged over about 0.1 eV.", "r²SCAN puts grey tin, the reference for Sn, about 0.1 eV per atom too far below white tin, the metal (against the real difference in Mehl et al., arXiv:2010.07168). So a metal's formation energy can be about 0.1 eV too high for each Sn atom, as our fit to measured intermetallics also finds, with a wide scatter. That changes its energy above the hull only where elemental Sn is a competing phase.", "r²SCAN can give a metal moments that are too large, or that the real one lacks, and can choose the wrong order."], "values": {"formation_energy_eV_per_atom": -0.371, "energy_above_hull_meV_per_atom": 58, "cohesive_energy_eV_per_atom": 5.43, "band_gap_eV": 0.0, "states_at_fermi_level_per_eV_per_atom": 0.61, "unenhanced_sommerfeld_coefficient_mJ_per_K2_per_mol_of_atoms": 1.44, "density_g_per_cm3": 7.01, "volume_Å3_per_atom": 13.77, "magnetic_order": "antiferromagnetic", "kind_of_order_is_decided_in_this_method": true, "net_moment_μB_per_formula_unit": 0.0, "formation_energy_with_spin_orbit_eV_per_atom": -0.371, "band_gap_with_spin_orbit_eV": 0.0, "states_at_fermi_level_with_spin_orbit_per_eV_per_atom": 0.61, "dimensions_of_bonding": 3, "is_polar": false, "nearest_neighbours_Å": {"V–C": 2.05, "V–Sn": 2.93}, "neighbours": {"V": "3 C at 2.05 Å, 9 V (3 at 2.68 and 6 at 3.10 Å) and 3 Sn at 2.93 Å", "Sn": "6 V at 2.93 Å and 6 Sn at 3.10 Å [cuboctahedron]", "C": "6 V at 2.05 Å [CV₆ octahedron, angles 82 to 98°]"}, "lowest_mixture_of_other_formulas": [{"formula": "V2C", "space_group": "Pnma", "share_of_atoms": 0.75, "formation_energy_eV_per_atom": -0.572, "structure_is_by_analogy": true}, {"formula": "Sn", "share_of_atoms": 0.25}], "energy_above_that_mixture_meV_per_atom": 58}, "structure": {"cell": {"a": 3.099, "c": 19.867}, "sites": [["V", "6c", 0, 0, 0.2168], ["Sn", "3a", 0, 0, 0], ["C", "3b", 0, 0, 0.5]], "relaxed_in": "r²SCAN", "before_relaxation": {"source": "a calculated one from the Alexandria database", "space_group": "C2/m", "cell": {"a": 5.381, "b": 3.113, "c": 6.858, "beta": 104.39}, "sites": [["V", "4i", 0.2132, 0, 0.648], ["Sn", "2a", 0, 0, 0], ["C", "2d", 0, 0.5, 0.5]]}}, "notes_on_the_results": {"notes": ["The crystal's relaxation began in space group C2/m with 4 atoms in the primitive cell, and ended within 0.03 Å of the higher symmetry of space group R-3m.", "Through its 3 C, V shares edges with 3 V, and corners with 9 V (V–C–V 98 to 180°). That count leaves out Sn.", "The formation energy is relative to bcc V, grey Sn and graphite.", "Another structure of this formula, one built by analogy with a form of Nb₂SnC, in space group P6_3/mmc, lies 13 meV per atom below the crystal. That structure has a formation energy of −0.385 eV per atom and 13.5 Å³ per atom, and is listed with 8 atoms in its primitive cell. On its own mesh of k-points, that structure's gap is zero in r²SCAN.", "The V₂C in the mixture lies 9 meV per atom below a measured form, which is in space group Pbcn (COD 1533881)."]}, "run_times": {"relaxation_and_ground_state": ["The learned potential PET-OMat, first guess at the structure, which DFT may not use (4 atoms): 7 s on 4 vCPUs (Intel Xeon).", "r²SCAN single point, 6 runs (4 atoms): from 11 s (768 k-points, light settings) to 26 s (768 k-points, spin-polarised, light settings) on 4 vCPUs (Intel Xeon), summing to 1.9 min.", "r²SCAN single point, 7 runs (spin-polarised, light settings): from 8 s (8 atoms, 480 k-points) to 29 s (16 atoms, 240 k-points) on 16 vCPUs (Intel Xeon), summing to 95 s.", "r²SCAN relaxation, 5 runs: from 13 s (8 atoms, 384 k-points, spin-polarised, 7 steps) to 69 s (4 atoms, 3,969 k-points, spin-polarised, 6 steps) on 16 vCPUs (Intel Xeon), summing to 2.6 min.", "r²SCAN single point with band energies (8 atoms, 768 k-points, bands at 533 k-points, spin-polarised): 33 s on 16 vCPUs (Intel Xeon).", "r²SCAN single point with density of states (8 atoms, 200 k-points, 1,600-point k-mesh for the density of states, spin-polarised): 16 s on 16 vCPUs (Intel Xeon).", "r²SCAN+SOC single point with density of states (8 atoms, 200 k-points, 1,600-point k-mesh for the density of states): 60 s on 16 vCPUs (Intel Xeon).", "Together these used 1.7 vCPU-hours."]}}